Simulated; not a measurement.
{"formula": "Ba3Mg9Zn2", "space_group": "Immm", "property": "Bader charges", "method": {"name": "r²SCAN, with Bader's analysis of the density", "program": "our DFT code", "known_error": "In our tests on over 100 crystals, our DFT code's and VASP's mean charges of an element differed by 0.01 e in the median, and by about 0.3 e at most, in perchlorates, where our DFT code's match a calculation with all the electrons."}, "notes": ["Sites are numbered by element in the order of the structure's list, and are given only where an element's atoms differ by 0.05 e or more.", "A Bader charge is not an oxidation state: in a salt it's usually smaller, and in an alloy it also counts how the atoms share the space.", "Our own script averages the atoms' charges, and gives any maximum of the density on a bond between two like atoms of a non-metal or metalloid to those atoms.", "Electrons between the atoms, as in an electride, count as an atom's unless the density has a maximum there."], "values": {"mean_charges_e": {"Ba": 1.07, "Mg": 0.27, "Zn": -2.82}, "charges_of_unlike_sites_e": {"Ba1": 1.11, "Ba2": 1.04, "Mg1": -0.59, "Mg2": 0.5, "Mg3": 0.26}, "mean_basin_volumes_Å3": {"Ba": 33.1, "Mg": 24.1, "Zn": 51.4}}, "structure": {"cell": {"a": 4.973, "b": 11.652, "c": 14.481}, "sites": [["Ba", "2a", 0, 0, 0], ["Ba", "4i", 0, 0, 0.3116], ["Mg", "2d", 0.5, 0, 0.5], ["Mg", "8l", 0, 0.2837, 0.106], ["Mg", "8l", 0, 0.3381, 0.3238], ["Zn", "4h", 0, 0.2248, 0.5]], "relaxed_in": "r²SCAN", "starting_structure": "a calculated one from the Alexandria database"}, "ground_state": {"method": "r²SCAN", "program": "our DFT code", "energy_above_hull_meV_per_atom": 92, "magnetic_order": "none"}, "run_times": {"this_property": ["Our DFT code, r²SCAN single point with Bader charges (14 atoms, 288 k-points): 26 s on 16 vCPUs (Intel Xeon)."]}}